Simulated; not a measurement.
{"formula": "SrLaO2(O2)", "space_group": "Cm", "property": "band gap", "method": {"name": "HSE06, without phonons or spin–orbit coupling", "program": "our DFT code", "known_error": "We have no test on such magnets, and in our tests on 44 magnetic insulators of 3d metals HSE06 missed the measured gap by 0.7 eV on average."}, "notes": ["The least direct gap is taken within one spin.", "HSE06's band edges were sought on its k-mesh, at points where the ground state's bands lie at or near their edges, and where its own levels pointed to a narrower gap. So a place that symmetry doesn't fix is usually taken from those bands, and is only rough.", "Coordinates of k are in the reciprocal axes of the conventional cell.", "The remaining notes are on the crystal's structure and ground state.", "r²SCAN can choose the wrong magnetic order, or give one to a crystal that really has none."], "caution": "The crystal's structure or ground state is in some doubt; see the notes after the results.", "values": {"band_gap_eV": 1.76, "gap_type": "indirect", "valence_top_at": "near k = (1, 0.29, −0.5)", "conduction_bottom_at": "near k = (0, 0.2, 0.49)", "least_direct_gap_eV": 2.08, "least_direct_gap_at": "near k = (0.01, 0.35, −0.5)", "sizes_of_the_largest_moments_within_atomic_spheres_μB": {"O": 0.32}}, "structure": {"cell": {"a": 6.924, "b": 4.14, "c": 7.007, "beta": 97.97}, "sites": [["Sr", "2a", 0, 0, 0], ["La", "2a", 0.3975, 0, 0.418], ["O", "2a", 0.0513, 0, 0.3739], ["O", "2a", 0.3538, 0, 0.0932], ["O", "2a", 0.6332, 0, 0.7701], ["O", "2a", 0.7708, 0, 0.654]], "relaxed_in": "r²SCAN", "starting_structure": "a calculated one from the Alexandria database"}, "ground_state": {"method": "r²SCAN", "program": "our DFT code", "energy_above_hull_meV_per_atom": 90, "band_gap_eV": 0.29, "magnetic_order": "ferromagnetic", "kind_of_order_is_decided_in_this_method": false}, "repeats": [{"of": "relaxation and ground state", "report": ["VASP relaxed SrLaO₂(O₂) again in r²SCAN, from our DFT code's structure but with its own starting spins, with VASP's own PAW files and energies of the elements. Our DFT code's values are in brackets.", "It has space group Cm, with a = 6.925 Å (6.924 Å), b = 4.137 Å (4.140 Å), c = 7.009 Å (7.007 Å), β = 97.94° (97.97°), and no atom shifted by more than 0.007 Å within the cell.", "Formation energy: −2.538 eV per atom (−2.529).", "Volume: 16.57 Å³ per atom (16.58).", "Gap in HSE06: 1.75 eV (1.76).", "Gap in r²SCAN: 0.30 eV (0.29).", "Net moment: 1.00 μB per formula unit (1.00).", "Largest site moment: 0.32 μB (0.31).", "Magnetism: undecided, since the lowest states are too close to rank with confidence. One has opposed spins and no net moment, and the results here are for another, which is ferromagnetic, with a net moment of 1.00 μB per formula unit (μ₀M = 0.117 T). The moments within atomic spheres, whose radii are about 0.4 of each atom's shortest bond and so grow with it, are O3 0.32, O4 0.30 μB.", "This is the lowest state found from nine collinear starts. On the structure relaxed from parallel spins, rougher runs with fewer k-points give the states these energies in meV per magnetic atom, by the share of O3–O4 pairs that are opposed: parallel, 0; none at 3.26 Å, none at 5.90 Å and all at 6.14 Å, +0.1; half at 3.26 Å, none at 5.90 Å and none at 6.14 Å, +0.2; half at 3.26 Å, all at 5.90 Å and none at 6.14 Å, +0.4. With the full k-points, and relaxed only where that promised a gain, the best other state lies within 0.1 meV per magnetic atom of it. The gap depends on the order: in r²SCAN and on the same k-points, the other state, with opposed spins and no net moment, has a gap that is 0.12 eV wider. In the rougher runs, an opposed order at +0.5 meV per magnetic atom has a gap in r²SCAN that is 0.33 eV wider than parallel spins'. The list leaves out further states, from +0.5 up. The atoms that count as magnetic here are half of the O.", "For the gap, VASP ran HSE06 on a coarse k-mesh. Its gap is corrected by the change in our DFT code's from that mesh to the ground state's, which is under 0.01 eV."], "run_times": {"this_calculation": ["The learned potential PET-OMat, finite-difference Hessian to precondition DFT's relaxation (6 atoms): 10 s on 4 vCPUs (AMD EPYC).", "Our DFT code, HSE06 single point with band energies (6 atoms, 30 k-points, bands at 3 k-points, spin-polarised): 10 s on 16 vCPUs (AMD EPYC)."]}}, {"of": "a hybrid functional", "report": ["VASP repeated HSE06 on the ground state's structure, at the same band edges, and found a gap of 1.77 eV. It ran on a coarse k-mesh. Its gap is corrected by the change in our DFT code's from that mesh to a finer one, which is under 0.01 eV and is included in that figure.", "Moments in HSE06: O3 0.32 (0.31 before), O4 0.30 (0.30 before) μB, with a net moment of 1.00 μB per formula unit."], "run_times": {"this_calculation": ["Our DFT code, HSE06 single point with band energies (6 atoms, 30 k-points, bands at 3 k-points, spin-polarised): 10 s on 16 vCPUs (AMD EPYC)."]}}], "notes_on_the_results": {"notes": ["Both edges belong to the minority spin.", "The remaining notes are on the crystal's structure and ground state.", "The magnetic order is undecided, since the lowest states are too close to rank with confidence.", "The gap depends on the order: in r²SCAN and on the same k-points, another state, with opposed spins and no net moment, has a gap that is 0.13 eV wider."]}, "run_times": {"this_property": ["Our DFT code, HSE06 single point with band energies, 2 runs (6 atoms, 75 k-points, spin-polarised): 20 s (bands at 10 k-points) and 31 s (bands at 14 k-points) on 16 vCPUs (AMD EPYC)."]}}